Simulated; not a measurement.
{"formula": "Gd2Pd2In", "space_group": "P4/mbm", "property": "relaxed structure and formation energy", "method": {"name": "r²SCAN", "program": "dft", "known_error": "On alloys and other crystals with few anions or none in our tests, it missed measured formation enthalpies by 0.05 eV per atom and volumes by 1.5% on average. Its competing phases and elements may have used one too. Put on one zero, their energies agreed within 0.13 meV per atom in nine of ten, but about one magnetic run in fifty ended in another state."}, "notes": ["A learned potential took the relaxation's first steps, and DFT finished it. No distortion of lower symmetry was looked for, except any that an order of spins or orbitals brings, so the crystal may be unstable against one.", "The hull is built from a list of measured and predicted phases of these elements, in the same method. Most of those were relaxed by a learned potential and then loosely by DFT, which in a few left the potential's cell as it was.", "In our tests the cohesive energies of 22 transition metals missed by 0.4 eV per atom on average, and a compound carries its elements' errors in proportion.", "The states at the Fermi level are averaged over about 0.1 eV.", "r²SCAN can choose the wrong magnetic order in a metal."], "caution": "Some of these results are doubtful; see the notes after them.", "structure": {"cell": {"a": 7.72, "c": 3.767}, "sites": [["Gd", "4g", 0.1751, 0.6751, 0], ["Pd", "4h", 0.3722, 0.8722, 0.5], ["In", "2b", 0, 0, 0.5]], "relaxed_in": "r²SCAN", "before_relaxation": {"source": "a calculated one from the Materials Project", "space_group": "P4/mbm", "cell": {"a": 7.741, "c": 3.755}, "sites": [["Gd", "4g", 0.1742, 0.6742, 0], ["Pd", "4h", 0.3718, 0.8718, 0.5], ["In", "2b", 0, 0, 0.5]]}}, "values": {"formation_energy_eV_per_atom": -0.871, "energy_above_hull_meV_per_atom": 0, "cohesive_energy_eV_per_atom": 4.6, "band_gap_eV": 0.0, "states_at_fermi_level_per_eV_per_atom": 0.51, "unenhanced_sommerfeld_coefficient_mJ_per_K2_per_mol_of_atoms": 1.19, "density_g_per_cm3": 9.5, "volume_Å3_per_atom": 22.45, "magnetic_order": "antiferromagnetic", "kind_of_order_is_decided_in_this_method": true, "net_moment_μB_per_formula_unit": 0.0, "dimensions_of_bonding": 3, "is_polar": false, "nearest_neighbours_Å": {"Pd–Pd": 2.79, "Gd–Pd": 2.86, "Pd–In": 3.04}, "neighbours": {"Gd": "6 Pd (2 at 2.86 and 4 at 3.02 Å), 4 In at 3.42 Å and 3 Gd (2 at 3.77 and 1 at 3.82 Å)", "Pd": "1 Pd at 2.79 Å, 6 Gd (2 at 2.86 and 4 at 3.02 Å) and 2 In at 3.04 Å", "In": "4 Pd at 3.04 Å and 8 Gd at 3.42 Å"}, "shortest_distances_of_other_pairs_Å": {"In–In": 3.77}, "lowest_mixture_of_other_formulas": [{"formula": "GdPdIn", "space_group": "P-62m", "share_of_atoms": 0.6, "formation_energy_eV_per_atom": -0.86, "structure_is_from": "the Materials Project"}, {"formula": "GdPd", "space_group": "Cmcm", "share_of_atoms": 0.4, "formation_energy_eV_per_atom": -0.849, "structure_is_from": "the Materials Project"}], "energy_above_that_mixture_meV_per_atom": -15}, "notes_on_the_results": {"notes": ["The formation energy is relative to ferromagnetic hcp Gd, fcc Pd (ferromagnetic in r²SCAN, unlike the real metal; the moments lower it by about 10 meV per atom) and tetragonal In.", "Learned potentials relaxed some other structures of this formula and put them higher, and DFT didn't calculate them, so one may still be lower. The nearest is in space group Cmmm, and is estimated to lie about 30 meV per atom higher.", "The relaxed crystal is itself among the listed phases, one from the Materials Project, and the Materials Project or the COD lists a sample in its space group."]}, "run_times": {"relaxation_and_ground_state": ["r²SCAN single point, 5 runs (10 atoms, spin-polarised): from 19 s (54 k-points) to 49 s (192 k-points, light settings) on 4 vCPUs (AMD EPYC), summing to 2.8 min.", "r²SCAN single point, 9 runs (spin-polarised): from 15 s to 32 s (both of those: 20 atoms, 96 k-points, light settings) on 16 vCPUs (AMD EPYC), summing to 3.3 min.", "r²SCAN relaxation, 2 runs (spin-polarised): 15 s (10 atoms, 160 k-points, 4 steps) and 57 s (20 atoms, 200 k-points, 5 steps) on 16 vCPUs (AMD EPYC).", "r²SCAN single point with band energies (20 atoms, 200 k-points, bands at 58 k-points, spin-polarised): 68 s on 16 vCPUs (AMD EPYC).", "Together these used 1.7 vCPU-hours."]}}